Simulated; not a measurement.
{"formula": "Ba4FeTaO8", "space_group": "Cmmm", "property": "lattice thermal conductivity", "of": {"temperature_K": 600}, "method": {"name": "the phonons' Boltzmann equation with three-phonon, four-phonon and isotope scattering but none by spins, and wave-like tunnelling between branches, on forces from r²SCAN+U", "program": "The DFT code, phono3py 4.13 and FourPhonon 1.3, with our own scripts for the force constants", "known_error": "In our test of r²SCAN near 300 K on 7 crystals with such strongly damped phonons, it was typically a factor of 1.4 from the measured value, and mostly too low. None of those was a metal or a magnet, or held hydrogen."}, "notes": ["The crystal is taken as perfectly ordered, and any mixing of its elements on one kind of site, as in a solid solution, would usually lower the conductivity, and greatly if their masses differ widely.", "The conductivity is a mean over directions, for the perfect lattice as it is at 0 K, whether or not that survives to this temperature.", "The force constants were fitted to the forces in 50 randomly displaced supercells, with Born charges found by perturbation theory with PBEsol+U, on the crystal as relaxed in that, with a U of 3.5 eV on Fe.", "The strongest bonds set the cubic forces' share, which says little of a loosely held atom.", "The carriers' medians are weighted by the heat that each mode carries, and that of the free path needn't be the product of the other two. These medians follow whichever modes still carry the heat, so more scattering can raise them.", "Branches are counted from the lowest at each wavevector.", "The phonons' mesh has 486 wavevectors, and a listed mode's share of the heat is that of all its equivalent wavevectors together. The modes nearest Γ also stand for the longer waves that the mesh misses, so their shares, and those of the lowest frequencies, depend on the mesh.", "Tunnelling between branches is in the conductivity, and is left out of the shares of the heat and of the medians.", "An element's sites are numbered in the order in which the structure lists them.", "The heat capacity and the diffusivity too are the vibrations' alone.", "Wavevectors q are in the reciprocal axes of the conventional cell. After ≡ comes the shortest equivalent one.", "The values leave out spin–orbit coupling.", "The remaining notes are on the crystal's structure and ground state.", "In our tests on oxides, the gap in r²SCAN with a U missed measured ones by 0.5 eV on average, and was about as often too wide as too narrow.", "r²SCAN+U can choose the wrong magnetic order, or give one to a crystal that really has none."], "caution": "Some of these results are doubtful; see the notes after them.", "structure": {"cell": {"a": 5.761, "b": 13.352, "c": 5.758}, "sites": [["Ba", "4i", 0, 0.3531, 0], ["Ba", "4j", 0, 0.1445, 0.5], ["Fe", "2a", 0, 0, 0], ["Ta", "2c", 0.5, 0, 0.5], ["O", "4i", 0, 0.1522, 0], ["O", "4j", 0, 0.3489, 0.5], ["O", "8o", 0.2556, 0, 0.2566]], "relaxed_in": "r²SCAN+U (U = 2.5 eV on Fe)", "starting_structure": "a calculated one, made by putting other elements into a structure from the Materials Project or the Crystallography Open Database and relaxing it with the learned potential PET-OMat"}, "values": {"conductivity_W_per_m_K": 2.3, "conductivity_by_axis_W_per_m_K": {"a": 2.6, "b": 1.9, "c": 2.5}, "isotopically_pure_conductivity_W_per_m_K": 2.3, "conductivity_in_100_nm_grains_W_per_m_K": 1.9, "conductivity_by_axis_within_one_100_nm_grain_W_per_m_K": {"a": 2.2, "b": 1.4, "c": 2.1}, "frequency_below_which_heat_is_carried_in_100_nm_grains_cm-1": {"50%": 60, "90%": 274}, "percent_of_heat_by_the_lowest_three_branches_in_100_nm_grains": 64, "lattice_thermal_diffusivity_mm2_per_s": 0.94, "isochoric_heat_capacity_MJ_per_m3_K": 2.5, "heat_carriers": {"median_free_path_nm": 18, "median_speed_km_per_s": 2.5, "median_lifetime_ps": 6.3, "percent_of_heat_capacity_that_carries_half_the_heat": 0.64}, "frequency_below_which_heat_is_carried_cm-1": {"50%": 52, "90%": 242}, "percent_of_heat_by_frequency_cm-1": {"0 to 50": 47, "50 to 100": 28, "100 to 150": 9, "150 to 200": 3, "200 to 250": 4, "250 to 300": 3, "300 to 350": 2, "350 to 400": 1, "over 400": 4}, "percent_of_heat_by_branch": {"1": 27, "2": 22, "3": 22, "4": 1, "5": 1, "6": 1, "7 to 42": 25}, "modes_that_carry_the_most_heat": [{"branch": 3, "at": "q = (1/9, 1/3, 1/9)", "equivalent_wavevectors": 8, "frequency_cm-1": 60, "speed_km_per_s": 4.5, "lifetime_ps": 6.4, "percent_of_heat": 3.2}, {"branch": 1, "at": "q = (0, 1/3, 0)", "equivalent_wavevectors": 2, "frequency_cm-1": 21, "speed_km_per_s": 2.4, "lifetime_ps": 53, "percent_of_heat": 2.9}, {"branch": 3, "at": "q = (0, 1/3, 1/9)", "equivalent_wavevectors": 4, "frequency_cm-1": 52, "speed_km_per_s": 4.6, "lifetime_ps": 9.2, "percent_of_heat": 2.8}, {"branch": 3, "at": "q = (1/9, 1/3, 0)", "equivalent_wavevectors": 4, "frequency_cm-1": 52, "speed_km_per_s": 4.6, "lifetime_ps": 9.2, "percent_of_heat": 2.8}, {"branch": 2, "at": "q = (0, 1/3, 0)", "equivalent_wavevectors": 2, "frequency_cm-1": 21, "speed_km_per_s": 2.4, "lifetime_ps": 51, "percent_of_heat": 2.7}, {"branch": 3, "at": "q = (0, 0, 1/9)", "equivalent_wavevectors": 2, "frequency_cm-1": 34, "speed_km_per_s": 5.2, "lifetime_ps": 15, "percent_of_heat": 2.7}, {"branch": 1, "at": "q = (1/9, 0, 0)", "equivalent_wavevectors": 2, "frequency_cm-1": 16, "speed_km_per_s": 2.6, "lifetime_ps": 60, "percent_of_heat": 2.7}, {"branch": 3, "at": "q = (1/9, 0, 0)", "equivalent_wavevectors": 2, "frequency_cm-1": 34, "speed_km_per_s": 5.2, "lifetime_ps": 15, "percent_of_heat": 2.6}], "heat_capacity_weighted_anharmonic_linewidth_percent_of_frequency": 6.0, "cubic_forces_at_classical_thermal_displacements_percent_of_harmonic": 22, "four_phonon_percent_of_heat_carrying_phonons_scattering": 13, "tunnelling_percent_of_conductivity": 21}, "ground_state": {"method": "r²SCAN+U", "program": "dft", "energy_above_hull_meV_per_atom": 0, "magnetic_order": "antiferromagnetic"}, "notes_on_the_results": {"notes": ["The forces are those of the antiferromagnetic state that was calculated, at 0 K. Its spins then have less symmetry than the crystal, so the fit averages the force constants over their domains, and misses the harmonic forces by 1.3%. Heat that the spins carry is left out, and so is their scattering of phonons. That scattering would lower the lattice's part, above all where the spins are disordered. In our test at 300 K, MnF₂, MnO and MnTe, and NiO and Fe₂O₃ with a U, came out at 0.7 to 1.4 times their measured conductivities, but Cr₂O₃ at 3.4 times.", "The conductivity would be 13% higher without four-phonon scattering, and 1% lower in the relaxation-time approximation.", "Our own correction for the longest sound waves, which phono3py's mesh samples poorly, gives 13% of the conductivity.", "The grains' walls are taken to scatter every phonon. The conductivity in grains includes 0.50 W/(m K) of tunnelling, which was calculated again with the walls' scattering added to the modes' widths. The values by axis within one grain include tunnelling.", "Tunnelling isn't calculated again for the mean values without four-phonon scattering and with one isotope of each element, but is held at 0.50 W/(m K).", "By the fitted force constants, the lowest optical mode at Γ is 86 cm⁻¹, with 91% of its kinetic energy on Ba (58% on Ba2 and 33% on Ba1); and the lowest mode of the waves that double the cell, at the zone-boundary point q = (1, 0, 0) ≡ (0, 1, 0), is 47 cm⁻¹, moving the atoms mostly along a, with 52% of its kinetic energy on Ba (30% on Ba2 and 22% on Ba1), 26% on Ta and 15% on O. A mode can be low because its atoms are heavy, so these shares needn't show which atom is held most loosely.", "At 600 K its phonons are strongly damped. Heat then also shifts their frequencies, which is left out, and can change the value by a third or more.", "A separate calculation of its harmonic spectrum, by frozen waves, found no imaginary mode at its own wavevectors."]}, "run_times": {"this_property": ["Drawing of randomly displaced supercells: 3 s on 4 vCPUs (AMD EPYC).", "r²SCAN+U single point, 45 runs (spin-polarised): from 36 s (84 atoms, 2 k-points) to 13 min (140 atoms, 4 k-points) on 4 vCPUs, summing to 2.0 h.", "r²SCAN+U single point, 5 runs (spin-polarised): from 46 s (84 atoms, 4 k-points) to 2.5 min (140 atoms, 6 k-points) on 16 vCPUs, summing to 8.1 min.", "r²SCAN+U single point, 4 runs (140 atoms, 6 k-points, spin-polarised): 5 to 6 s each on one H100 GPU, summing to 23 s.", "PBEsol+U single point (28 atoms, 24 k-points, spin-polarised): 25 s on 4 vCPUs (AMD EPYC 9R45).", "PBEsol+U single point (28 atoms, 96 k-points, spin-polarised): 15 s on 16 vCPUs (AMD EPYC).", "PBEsol+U relaxation (28 atoms, 24 k-points, spin-polarised, 5 steps): 42 s on 4 vCPUs (AMD EPYC 9R45).", "PBEsol+U single point with band energies, 2 runs (28 atoms, 96 k-points, spin-polarised): 77 s (bands at 63 k-points) and 86 s (bands at 57 k-points) on 4 vCPUs (AMD EPYC 9R45).", "PBEsol+U DFPT permittivity and Born charges with their ground state (28 atoms, 36 k-points, 144-point k-mesh for the field's response in a reduced basis, spin-polarised): 3.1 min on one H100 GPU.", "phono3py and FourPhonon, phonon Boltzmann transport with three-phonon scattering and randomly sampled four-phonon processes, after a fit of force constants to given forces (14 atoms, 486 three-phonon q-points): 2.9 min on 16 vCPUs (AMD EPYC).", "Together these used 11 vCPU-hours and 3.5 min of an H100."]}}